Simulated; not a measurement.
{"formula": "ScOBr", "space_group": "Pmmn", "property": "electric field gradients and quadrupole couplings", "method": {"name": "r²SCAN+rVV10", "program": "dft", "known_error": "In our tests on 74 crystals, 83 quadrupole couplings of various elements lay typically 10% from the measured ones, and within 25% four times in five, though small ones can be far off."}, "notes": ["The gradients are for atoms at rest. Vzz is the tensor's principal value of largest size. A coupling is the size of eQVzz/h, for the isotope's tabulated quadrupole moment Q (Stone, IAEA, INDC(NDS)-0833, 2021).", "The remaining notes are on the crystal's structure and ground state.", "The gap in r²SCAN+rVV10 is typically 20 to 30% too narrow, by our tests."], "caution": "Some of these results are doubtful; see the notes after them.", "structure": {"origin_choice": 2, "cell": {"a": 3.547, "b": 3.936, "c": 8.656}, "sites": [["Sc", "2a", 0.25, 0.25, 0.1066], ["O", "2b", 0.25, 0.75, 0.0319], ["Br", "2b", 0.25, 0.75, 0.6654]], "relaxed_in": "r²SCAN+rVV10", "starting_structure": "a measured one from the Crystallography Open Database"}, "values": {"sites": {"Sc": {"Vzz_1e21_V_per_m2": 2.55, "asymmetry": 0.72, "isotope": "45Sc", "quadrupole_coupling_size_MHz": 13.6, "highest_NQR_line_MHz": 2.75}, "O": {"Vzz_1e21_V_per_m2": 0.25, "asymmetry": 0.87, "isotope": "17O", "quadrupole_coupling_size_MHz": 0.157, "highest_NQR_line_MHz": 0.042}, "Br": {"Vzz_1e21_V_per_m2": -7.45, "asymmetry": 0.06, "Vzz_axis": "along b", "isotope": "79Br", "quadrupole_coupling_size_MHz": 55.6, "highest_NQR_line_MHz": 27.8}}}, "ground_state": {"method": "r²SCAN+rVV10", "program": "dft", "energy_above_hull_meV_per_atom": 0, "magnetic_order": "none"}, "notes_on_the_results": {"notes": ["By Löwdin's projections, Br's p orbital along the axis of Vzz holds 1.87 electrons, and the two across it 1.77 each on average. These counts move charge from anions to cations, so they compare only between sites with like neighbours, and to about 0.03 electron. In our tests an imbalance of under 0.2 electron followed the gradient poorly.", "Where the asymmetry is near 1, Vzz's sign and axis say little.", "The remaining notes are on the crystal's structure and ground state.", "Learned potentials relaxed some other structures of this formula and put them higher, and DFT didn't calculate them, so one may still be lower."]}, "run_times": {"this_property": ["r²SCAN+rVV10 single point with electric field gradients (6 atoms, 336 k-points): 6 s on 4 vCPUs (AMD EPYC).", "r²SCAN+rVV10 single point (6 atoms, 336 k-points): 7 s on 4 vCPUs (AMD EPYC).", "Together these used 52 vCPU-seconds."]}}